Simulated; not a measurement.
{"formula": "LaCuAu4In2", "space_group": "R-3m", "property": "Mössbauer parameters", "of": {"nucleus": "197Au"}, "method": {"name": "r²SCAN", "program": "dft", "known_error": "Those of linear gold(I) were 11 to 38% too small, and those of square-planar gold(III) up to 1.9 mm/s off, most of all where the measured one is near zero."}, "notes": ["Spin–orbit coupling is left out, which can move the gradients at and beside Au and In. In our tests it moved some heavy elements' by next to nothing, and Bi's in Bi₂Se₃ by over half.", "The line was fitted to shifts from −1.47 to +2.45 mm/s, so one outside that range may be further off."], "caution": "Some of these results are doubtful; see the notes after them.", "values": {"sites": {"Au1": {"isomer_shift_mm_per_s": null, "quadrupole_splitting_mm_per_s": 0.5, "Vzz_1e21_V_per_m2": 4.67, "asymmetry": 0, "Vzz_axis": "along c (towards a neighbouring In)"}, "Au2": {"isomer_shift_mm_per_s": null, "quadrupole_splitting_mm_per_s": 0.47, "Vzz_1e21_V_per_m2": 4.45, "asymmetry": 0, "Vzz_axis": "along c (towards a neighbouring Cu)"}}}, "structure": {"cell": {"a": 4.582, "c": 27.433}, "sites": [["La", "3a", 0, 0, 0], ["Cu", "3b", 0, 0, 0.5], ["Au", "6c", 0, 0, 0.1368], ["Au", "6c", 0, 0, 0.3976], ["In", "6c", 0, 0, 0.2399]], "relaxed_in": "r²SCAN", "starting_structure": "a calculated one from the Alexandria database"}, "ground_state": {"method": "r²SCAN", "program": "dft", "energy_above_hull_meV_per_atom": 62, "magnetic_order": "none"}, "notes_on_the_results": {"notes": ["The parameters are for atoms at rest. Velocities are for the γ ray of 77.3 keV. The splitting has the sign of eQVzz, for the ground level's tabulated quadrupole moment Q of +547 mb (Stone, IAEA, INDC(NDS)-0833, 2021). A site's number counts its element's sites in the structure's order.", "At Au1 the isomer shift comes out as +1.95 mm/s.", "At Au2 the isomer shift comes out as +5.79 mm/s.", "At Au2, a coarser mesh of k-points changes the quadrupole splitting by 0.03 mm/s.", "By Löwdin's projections in the DFT code, Au1's d orbitals hold 9.71 electrons, and dxy + dx²−y² − (dxz + dyz)/2 − dz² is +0.01, with z along the axis of Vzz; Au2's d orbitals hold 9.63 electrons, and dxy + dx²−y² − (dxz + dyz)/2 − dz² is −0.03, with z along the axis of Vzz. These counts move charge from anions to cations, so they compare only between sites with like neighbours, and to about 0.03 electron. A positive imbalance makes Vzz more positive, but uneven p orbitals, which aren't counted, often outweigh it.", "The isomer shift is against a source in Pt, from the density at the nucleus by a straight line that is fitted to the measured shifts of 12 sites. It misses those by nearly a fifth of their range, so the shift isn't given as a value."]}, "run_times": {"this_property": ["r²SCAN single point with electric field gradients (8 atoms, 2,700 k-points): 93 s on 4 vCPUs (Intel Xeon).", "r²SCAN single point with electric field gradients on a coarser k-mesh as a check (8 atoms, 1,372 k-points): 78 s on 4 vCPUs (Intel Xeon).", "r²SCAN single point (8 atoms, 578 k-points): 23 s on 4 vCPUs (AMD EPYC).", "Together these used 13 vCPU-minutes."]}}